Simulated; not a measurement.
{"formula": "Nb2Ru5GaB2", "space_group": "P4/mbm", "property": "Bader charges", "method": {"name": "r²SCAN, with Bader's analysis of the density", "program": "our DFT code", "known_error": "In our tests on over 100 crystals, our DFT code's and VASP's mean charges of an element differed by 0.01 e in the median, and by about 0.3 e at most, in perchlorates, where our DFT code's match a calculation with all the electrons."}, "notes": ["Sites are numbered by element in the order of the structure's list, and are given only where an element's atoms differ by 0.05 e or more.", "A Bader charge is not an oxidation state: in a salt it's usually smaller, and in an alloy it also counts how the atoms share the space.", "Our own script averages the atoms' charges, and gives any maximum of the density on a bond between two like atoms of a non-metal or metalloid to those atoms.", "Electrons between the atoms, as in an electride, count as an atom's unless the density has a maximum there."], "values": {"mean_charges_e": {"Nb": 1.39, "Ru": -0.52, "Ga": 0.36, "B": -0.26}, "charges_of_unlike_sites_e": {"Ru1": -0.44, "Ru2": -0.54}, "mean_basin_volumes_Å3": {"Nb": 12.7, "Ru": 15.4, "Ga": 11.3, "B": 7.1}}, "structure": {"cell": {"a": 9.249, "c": 2.984}, "sites": [["Nb", "4g", 0.1762, 0.6762, 0], ["Ru", "2c", 0, 0.5, 0.5], ["Ru", "8j", 0.0695, 0.2153, 0.5], ["Ga", "2a", 0, 0, 0], ["B", "4g", 0.375, 0.875, 0]], "relaxed_in": "r²SCAN", "starting_structure": "a calculated one from the Alexandria database"}, "ground_state": {"method": "r²SCAN", "program": "our DFT code", "energy_above_hull_meV_per_atom": 0, "magnetic_order": "none"}, "run_times": {"this_property": ["Our DFT code, r²SCAN single point with Bader charges (20 atoms, 352 k-points): 15 s on 16 vCPUs (AMD EPYC)."]}}